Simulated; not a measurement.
{"material": "A free film of polar orthorhombic (Pca2₁) Hf0.5Zr0.5O2 with (101) faces, 6 layers of cations thick, at its crystal's own lattice, with 1 × (OH⁻ added on the polarisation's positive face and H⁺ added on its negative one) in the cell", "series": ["A free film of polar orthorhombic (Pca2₁) Hf0.5Zr0.5O2 with (101) faces, at its crystal's own lattice, with 1 × (OH⁻ added on the polarisation's positive face and H⁺ added on its negative one) in the cell. What changes is the thickness.", "A free film of polar orthorhombic (Pca2₁) Hf0.5Zr0.5O2 with (101) faces, 6 layers of cations thick, at its crystal's own lattice. What changes is what cancels the polarisation's bound charge.", "A free film of a compound in the phase polar orthorhombic (Pca2₁) with (101) faces, 6 layers of cations thick, at its crystal's own lattice, with 1 × (OH⁻ added on the polarisation's positive face and H⁺ added on its negative one) in the cell. What changes is the compound."], "method": "Plane-wave PAW DFT in VASP 6.6.1, with static nuclei and a 600 eV cutoff, on a neutral periodic film of Zr6Hf6O25H2 with 14 Å of vacuum and a dipole correction. It was cut from the crystal's r²SCAN+rVV10 structure (indexed on a cell of 5.248, 5.039 and 5.061 Å at 90.0°, 90.2° and 90.0°), with a face of 5.039 × 7.304 Å at 90.0°. Hf and Zr fill alternate planes, which cross the film. Energies are on a 2×1 k-mesh that is shifted off Γ. Levels are on a 2×2 one with Γ, which can miss a band's edge, and so are HSE06's energies, as differences from r²SCAN+rVV10's. One-shot HSE06 is HSE06's energy and levels on r²SCAN+rVV10's orbitals, without self-consistency. There is no vibrational energy, substrate or electrode. The learned potential PET-MAD, with an electrostatic term of ours, relaxed 792 arrangements of a face on 1 cut of the crystal, with the inside held, and then 45 whole films. It also relaxed 1 start made from the forms that like films take at another thickness or strain, in a smaller cell or in a like compound, or from its own with Hf and Zr exchanged. With steps from PET-MAD, r²SCAN+rVV10 relaxed 3 structures, and this is the lowest that keeps the phase. The others ended +0.13 and +0.23 eV from it. No larger cell was searched, and no other phase unless this film or a like one fell into it. Every atom was free, with no symmetry. The other functionals' values are single points on that structure and on its crystal's. By our own marks, a film keeps its phase if at most a twentieth of its middle layers' bonds break, as few are new, and as vectors they lie within 0.35 Å of the crystal's on average. A bond that moves by over 1.2 Å counts as broken.", "known_errors": ["We have no measured energy for this sort of ending.", "The crystals' ionisation energies in HSE06, one-shot or self-consistent, against 9 from photoemission on oxides and GaN: 7% off on average (our mark is 10%), and 3 are too large in size; the changes between them are 71% off (mark 50%), and 24 of 27 go the right way. This missed our marks.", "A search with twice the effort, from another seed, found a lower form, by over 0.02 J/m², in 3 of 34 films with an ending or moved ions that keep their phase. The largest gain was 0.09 J/m², or 8% of their mean surface energy.", "The records give the forms so found, but a film with no such start may have missed as much.", "With hydrogen on the faces, the levels depend on which of several nearly tied arrangements is lowest. In 33 of our first 94 watered films with several forms, those within 0.1 eV of each other differed by over 0.5 eV in the vacuum's step, and by up to 1.9 eV, or 30% of an ionisation energy.", "In PBEsol, Quantum ESPRESSO's energies for each area differ from VASP's by 1.1% on average, in 82 of our bare films.", "On average over the 306 of our bare Hf0.5Zr0.5O2 films that had both, one-shot HSE06 differs from self-consistent HSE06 by 0.2% in the energy for each area, +0.05 eV (+0.6%) in the ionisation energy and +0.13 eV (+2.4%) in the gap."], "doubts": ["Some of these results are doubtful; see the notes after them."], "thickness_at_the_crystal's_density_nm": 1.09, "r²SCAN+rVV10_phase": "Of the 53 bonds that its middle has as cut, it has broken 0, and it has made 0 new. As vectors they lie 0.15 Å from the crystal's. The coordination there is 6.8. So it keeps its phase.", "energies": {"about": "The film's energy over that of its crystal and the gases, for the area of its two faces, so it's their mean. The cell takes up 1 H2O, as free molecules at 0 K.", "surface_energy_J_per_m2": {"r²SCAN+rVV10": 1.466, "r²SCAN": 1.261, "PBEsol": 1.194, "LDA": 1.358, "one-shot HSE06": 1.199, "HSE06": 1.195, "spread_as_percent_of_the_main_value": 19}, "the_compound's_usual_phase": "monoclinic (P2₁/c)", "the_film's_energy_over_that_phase's_crystal_and_the_gases_meV_per_cation": {"r²SCAN+rVV10": 600.1, "r²SCAN": 537.5, "PBEsol": 512.5, "LDA": 563.1, "one-shot HSE06": 525.2, "HSE06": 524.0}, "its_own_crystal's_part_of_that_meV_per_cation": {"r²SCAN+rVV10": 38.7, "r²SCAN": 54.6, "PBEsol": 55.2, "LDA": 43.3, "one-shot HSE06": 66.1, "HSE06": 66.5}, "energy_of_the_change_from_the_bare_film_eV": {"for": "each pair of charges", "r²SCAN+rVV10": -3.115, "r²SCAN": -2.769, "PBEsol": -2.767, "LDA": -3.406, "one-shot HSE06": -2.331, "HSE06": -2.33, "methods_agree_on_the_sign": "yes"}}, "r²SCAN+rVV10_stress": {"about": "The film's stress beyond its crystal's, as the mean of its two faces. It's positive where a face would shrink, and x is along the cell's first axis.", "surface_stress_N_per_m": {"xx": 0.61, "yy": 5.43, "xy": -1.49}}, "r²SCAN+rVV10_polarisation": {"the_crystal's_bound_charge_by_formal_charges": "0.87 e on each face of the cell (38 μC/cm²), positive on the bottom", "opposite_charge_of_the_moved_ions_e": 1, "cations'_mean_shift_against_the_anions_along_x_y_and_the_normal_A": {"in_the_crystal": [0.0, -0.211, -0.197], "in_the_film's_middle": [0.009, -0.247, -0.24]}, "about_that_shift": "The film's is the crystal's, plus the mean change in each middle cation's offset from the centre of the 8 anions that are its nearest in the unstrained crystal.", "that_shift_in_the_middle_along_the_crystal's_as_percent_of_it": 119}, "levels_eV": {"the_top's_vacuum_over_the_bottom's": {"r²SCAN+rVV10": -0.03, "r²SCAN": -0.04, "PBEsol": -0.01, "LDA": 0.02, "HSE06": -0.09}, "about_the_edges": "Against the vacuum beside each face. The film's own edges are its last filled and first empty levels, wherever in the film they lie. The crystal's edges are those of the bulk, placed by the mean potential at the middle layers' cations, so they leave out surface states and confinement.", "the_film's_own_edges": {"r²SCAN+rVV10": {"top": {"ionisation_energy": 6.2, "electron_affinity": 1.86}, "bottom": {"ionisation_energy": 6.24, "electron_affinity": 1.89}, "gap": 4.34}, "one-shot HSE06": {"top": {"ionisation_energy": 6.95, "electron_affinity": 1.4}, "bottom": {"ionisation_energy": 6.98, "electron_affinity": 1.44}, "gap": 5.54}, "HSE06": {"top": {"ionisation_energy": 6.84, "electron_affinity": 1.41}, "bottom": {"ionisation_energy": 6.93, "electron_affinity": 1.5}, "gap": 5.43}}, "the_crystal's_edges": {"r²SCAN+rVV10": {"top": {"ionisation_energy": 6.26, "electron_affinity": 1.75}, "bottom": {"ionisation_energy": 6.29, "electron_affinity": 1.79}, "gap": 4.5}, "one-shot HSE06": {"top": {"ionisation_energy": 7.0, "electron_affinity": 1.28}, "bottom": {"ionisation_energy": 7.04, "electron_affinity": 1.32}, "gap": 5.72}, "HSE06": {"top": {"ionisation_energy": 6.9, "electron_affinity": 1.27}, "bottom": {"ionisation_energy": 6.99, "electron_affinity": 1.36}, "gap": 5.63}}, "change_in_the_crystal's_ionisation_energy_from_the_bare_film_as_the_faces'_mean": {"r²SCAN+rVV10": -0.73, "one-shot HSE06": -0.73, "HSE06": -0.78, "methods_agree_on_the_sign": "yes"}}, "r²SCAN+rVV10_structure": {"about": "Coordinations are Hoppe's effective ones, with their weighted bond lengths. An anion's charge is Bader's, with its hydrogens'. A face's anions are those down to 1.2 Å under its outer layer of cations.", "space_group_within_0.05_A": "P1", "its_cut_leaves_two_like_faces": false, "the_crystal": {"coordination": 6.8, "bond_A": 2.139, "bader_charge_e": 2.67, "anions": ["4 O on 3 cations at 2.11 Å, -1.33 e", "4 O on 4 cations at 2.18 Å, -1.34 e"]}, "layers_of_cations_from_the_top": {"coordination": [5.0, 6.4, 6.7, 6.8, 6.8, 5.2], "bond_A": [2.071, 2.134, 2.141, 2.151, 2.169, 2.076], "bader_charge_e": [2.6, 2.67, 2.67, 2.68, 2.65, 2.61]}, "spacings_between_them_A": [1.624, 1.903, 1.799, 1.855, 1.64], "their_changes_from_the_crystal's_percent": [-10.7, 4.7, -1.0, 2.0, -9.8], "each_face's_anions_and_any_foreign_ones_inside": {"top": ["1 O on 2 cations at 1.98 Å, -1.24 e", "3 O on 3 cations at 2.15 Å, -1.32 e", "1 OH on 2 cations at 2.23 Å, -0.71 e"], "bottom": ["1 O on 2 cations at 2.03 Å, -1.28 e", "3 O on 3 cations at 2.17 Å, -1.33 e", "1 OH on 2 cations at 2.21 Å, -0.70 e"]}, "cell_A": [[5.039, 0.0, 0.0], [0.0, 7.304, 0.0], [0.0, 0.0, 25.3]], "fractional_positions": {"H": "0.0873 0.4931 0.7236; 0.8005 0.1973 0.2764", "O": "0.8951 0.4940 0.7213; 0.5669 0.9842 0.6890; 0.0669 0.1237 0.6806; 0.4595 0.5107 0.6794; 0.0592 0.7443 0.6456; 0.4555 0.2430 0.6122; 0.9136 0.3749 0.6100; 0.5237 0.7656 0.6081; 0.9209 0.0106 0.5753; 0.5403 0.5018 0.5406; 0.0767 0.6375 0.5393; 0.4566 0.0248 0.5357; 0.0835 0.2703 0.5049; 0.9090 0.9118 0.4698; 0.4557 0.7682 0.4696; 0.5456 0.2788 0.4607; 0.9115 0.5400 0.4377; 0.0770 0.1950 0.3996; 0.4406 0.5541 0.3949; 0.5420 0.0229 0.3891; 0.0937 0.8363 0.3740; 0.8559 0.5428 0.3345; 0.3993 0.3163 0.3187; 0.8726 0.1471 0.3084; 0.3513 0.8233 0.2893", "Hf": "0.7099 0.7302 0.6791; 0.2514 0.9947 0.6207; 0.7282 0.2429 0.5414; 0.2665 0.5024 0.4733; 0.7451 0.7646 0.4056; 0.2458 0.0531 0.3308", "Zr": "0.7345 0.2576 0.6758; 0.2645 0.5140 0.6059; 0.7301 0.7831 0.5347; 0.2680 0.0429 0.4606; 0.7206 0.3146 0.3816; 0.2378 0.5953 0.3268"}}, "notes_on_the_results": {"doubts": ["The bare film that its change counts from is only metastable, 0.07 J/m² over one that has left the phase, in r²SCAN+rVV10."]}, "run_times": ["a crystal's r²SCAN+rVV10 relaxation in VASP, with steps from PET-MAD, 5 runs (12 to 24 atoms): 246 to 776 s each on 16 vCPUs (AMD EPYC, Intel Xeon).", "a search of the faces with the learned potential PET-MAD, 5 runs (36 to 39 atoms): 165 to 472 s each on 16 vCPUs (AMD EPYC, Intel Xeon).", "a film's r²SCAN+rVV10 relaxation in VASP, with steps from PET-MAD, 6 runs (36 to 39 atoms): 409 to 961 s each on 16 vCPUs (AMD EPYC).", "relaxations with the learned potential PET-MAD, 5 runs (36 to 39 atoms): 22 to 76 s each on 8 vCPUs (AMD EPYC, Intel Xeon).", "a film's single points in VASP, in r²SCAN+rVV10, r²SCAN, PBEsol and the LDA, with Bader's charges by critic2, 2 runs (36 to 39 atoms): 392 to 562 s each on 16 vCPUs (AMD EPYC).", "a film's one-shot HSE06 single point in VASP, after one in r²SCAN+rVV10, 2 runs (36 to 39 atoms): 466 to 611 s each on 16 vCPUs (AMD EPYC).", "a film's HSE06 single point in VASP, after one in r²SCAN+rVV10, 2 runs (36 to 39 atoms): 2,080 to 2,157 s each on 32 vCPUs (AMD EPYC, Intel Xeon).", "a crystal's single points in VASP, in r²SCAN+rVV10, r²SCAN, PBEsol and the LDA, with Bader's charges by critic2 (12 atoms): 143 s on 8 vCPUs (Intel Xeon).", "a crystal's one-shot HSE06 single point in VASP, after one in r²SCAN+rVV10, 3 runs (12 atoms): 174 to 288 s each on 8 vCPUs (AMD EPYC).", "a crystal's HSE06 single point in VASP, after one in r²SCAN+rVV10, 3 runs (12 atoms): 929 to 1,161 s each on 32 vCPUs (AMD EPYC).", "a crystal's single points in VASP, in r²SCAN+rVV10, r²SCAN, PBEsol and the LDA, with Bader's charges by critic2, 2 runs (12 atoms): 169 to 322 s each on 16 vCPUs (AMD EPYC).", "a molecule's r²SCAN+rVV10 relaxation in VASP, and its single points in the other functionals (3 atoms): 457 s on 16 vCPUs (AMD EPYC)."]}